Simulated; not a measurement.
{"formula": "Zn2V2O7", "space_group": "C2/c", "property": "point defect", "of": {"defect": "Cl on O's site", "site": ["O", "8f", 0.2169, 0.4163, 0.1143]}, "method": {"name": "r²SCAN supercell at one k-point, searched from several starting structures in PBEsol, relaxed in VASP, given its energies by single points in our DFT code, corrected for its size, and set against HSE06's band edges", "program": "VASP 6.6.1 for the supercells' structures, with our DFT code for their energies, our DFT code for the band edges and the permittivity, our DFT code for the search for higher spins, and pydefect 0.10.1 for the correction", "known_error": "Twenty donors' levels were 0.15 eV from measured ones on average, but the seven deeper than 0.1 eV were 0.4 off and the worst 1.4; formation energies were 0.5 eV off for Schottky and Frenkel pairs, nearly all in halides, and a like calculation of neutral oxygen vacancies was 0.8 eV off. All those tests but the oxygen vacancies' had VASP's energies for the supercells, and not our DFT code's. For those energies the cells weren't relaxed again in our DFT code, which would usually change the energies only slightly. A capture's relaxation and emission peak are more sensitive to that."}, "notes": ["Only the nearest neighbours are listed, so longer bonds may be left out. In such a compound of V, HSE06's gap may be too wide as well as too narrow, and the levels' depths err with it. The edges' error also passes into the formation energies of charged states, and of those with a shallow or localised carrier.", "The remaining notes are on the crystal's structure and ground state.", "In our tests on thirteen oxides of pentavalent V, the gap in r²SCAN was from 13% narrower than the measured one to 30% wider, and more often wider."], "caution": "Some of these results are doubtful; see the notes after them.", "structure": {"cell": {"a": 7.47, "b": 8.262, "c": 10.1, "beta": 111.62}, "sites": [["Zn", "8f", 0.1773, 0.0744, 0.4791], ["V", "8f", 0.2436, 0.255, 0.7936], ["O", "4e", 0, 0.6879, 0.25], ["O", "8f", 0.1108, 0.096, 0.105], ["O", "8f", 0.2156, 0.2703, 0.3618], ["O", "8f", 0.2169, 0.4163, 0.1143]], "relaxed_in": "r²SCAN", "starting_structure": "a calculated one from the Materials Project"}, "values": {"host_band_gap_eV": 4.04, "stable_charges": [1, 0], "further_charges_may_be_stable": true, "transition_levels": [{"charges": "+1/0", "above_valence_band_eV": 2.45, "below_conduction_band_eV": 1.59}], "formation_energy_with_fermi_level_at_valence_band_top_eV": {"+1": -1.58, "0": 0.86}, "formation_energy_with_fermi_level_in_mid_gap_eV": 0.43, "growth_for_these_energies": {"favours_the_defect": "most", "chemical_potentials_from_elements_at_0_K_eV": {"Cl": -1.57, "O": -2.27}, "in_equilibrium_with": ["solid Zn₃V₂O₈ from the Materials Project", "solid ZnCl₂ from the Materials Project", "solid V₅O₉"]}, "unpaired_electrons": {"+1": 0, "0": 1}, "capture_of_a_carrier": {"charge_before": 0, "captures": "hole", "zero_phonon_line_eV": 2.45, "relaxation_energy_eV": 0.6, "mean_phonon_energy_meV": 93, "huang_rhys_factor": null, "classical_barrier_to_nonradiative_capture_eV": null, "emission_peak_if_radiative_eV": 1.85, "emission_width_at_300_K_eV": 0.57}}, "ground_state": {"method": "r²SCAN", "program": "our DFT code", "energy_above_hull_meV_per_atom": 0, "magnetic_order": "none"}, "notes_on_the_results": {"notes": ["Charges from +1 to −1 were calculated, in a supercell of 88 atoms whose images lie 10.1 Å apart. There, at one mean-value k-point, away from Γ, VASP relaxed eleven defect structures with PBEsol, and then, with r²SCAN, the best at each charge that the defect held. A relaxation stops, often at its first step in the second functional, once it is predicted to gain under 4 meV more in the first or 8 meV in the second, and that gain is counted. One that runs out of steps may have up to 50 meV left. The size correction (after Kumagai and Oba) uses a static permittivity of 8.7 to 10.6 by axis. Of three sites it is on the one that is lowest at a charge of +1, by 0.50 and 0.63 eV in PBEsol. Its other charges were started only there, and on another site its levels may differ. Of the four sites that O has, only three were calculated.", "Aligned by the mean electrostatic potential, HSE06's valence-band top lies 0.78 eV below r²SCAN's, and its conduction-band bottom 0.50 eV above r²SCAN's, whose gap is 2.76 eV with the supercell's settings. Unless it is said below, a deep level stays put while those edges move, so its depth changes by that edge's shift.", "The formation energies and levels are from single points in our DFT code with r²SCAN, at the same k-point, on the structures that VASP relaxed: the perfect cell's and the defect's at charges of +1, 0 and −1. The elements' energies are our DFT code's too, as the chemical potentials are. The structures, the spins, the orbitals that decide which states count and the relaxation that follows a capture are VASP's. So are r²SCAN's own gap and band edges above.", "At a charge of +1, it has 1 V at 2.19 Å and 1 Zn at 2.38 Å, where O had 1 V at 1.66 Å and 1 Zn at 1.94 Å, and lies 0.7 Å off the site. At a charge of 0, with one unpaired electron and 77% of the atoms' spin on one V, it has 1 Zn at 2.25 Å and 1 V at 2.44 Å, where O had 1 V at 1.66 Å and 1 Zn at 1.94 Å, and lies 0.4 Å off the site, and one V atom has moved 0.7 Å away from the defect's site.", "Where a closed shell's last filled and first empty orbitals lay close in energy and were at least partly localised, our DFT code relaxed it in r²SCAN both without spin and as a triplet. For the charge of −1, where they lay 0.10 eV apart, the triplet was then relaxed in VASP too, and there it lies 1.00 eV lower than the closed shell once the spread carriers have moved with the band edges (0.50 eV lower before), and so takes its place. No state with opposed spins and no net moment was sought.", "At a charge of 0 the defect can capture a hole from the valence-band top, which frees 2.45 eV. The atoms then move, by 5.8 amu^½ Å in mass-weighted distance, and give 0.60 eV to phonons, so the emission peaks at 1.85 eV. Of that relaxation, 0.17 eV is the correction for the cell's size, mostly for the ions' polarisation beyond it. The motion and its forces are only those within the cell. By the forces that set off that motion, the phonons' mean energy is 93 meV. That makes the band 0.55 eV wide at half its height in the cold, and 0.57 eV at 300 K. The classical barrier to capture and the Huang–Rhys factor are too sensitive to the small forces that were left on the initial structure to be given. Any error in HSE06's gap passes into these energies. Stiff modes rule the phonons' mean energy, and far softer ones the atoms' motion, so a Huang–Rhys factor made from that energy couldn't be trusted. In our tests in GaN, this method's emission peaks were 0.15 to 0.9 eV too low.", "At a charge of −1 the extra electrons spread widely from each of the search's usual starting structures that settled in PBEsol, whose conduction band lies too low. So four distorted starting structures were relaxed again at a k-point where that band lies 0.11 eV higher. None gave a settled structure with those electrons localised in the gap. The triplet at that charge comes from a separate test. A DX centre isn't ruled out.", "These further numbers aren't settled. A state at a charge of −1 isn't counted, since a carrier is too loosely held for this method to be trusted on its energy. If it is counted, then by r²SCAN's own states, at +1, 0 and −1, (0/−1) lies 0.07 eV below the conduction-band bottom. A carrier in a wide orbital is counted from its band edge there, and moves with it from r²SCAN to HSE06. The energy of so spread an electron depends on the cell. At its one k-point, the perfect crystal's lowest empty level lies 0.00 eV above the conduction-band bottom.", "Cl₂ and O₂ are taken as no richer than at 1000 K and 1 bar, and all else is at 0 K. With the Fermi level less than 1.58 eV above the valence-band top its energy is below zero, so it would form until it had pushed the Fermi level back."]}, "run_times": {"this_property": ["Our DFT code, r²SCAN single point, 5 runs: from 11 s (22 atoms, 30 k-points) to 4.3 min (88 atoms, 1 k-point, spin-polarised) on 4 vCPUs, summing to 11 min.", "Our DFT code, HSE06 single point with band energies (22 atoms, 30 k-points, bands at 2 k-points): 1.9 min on 16 vCPUs (AMD EPYC).", "Our DFT code, r²SCAN single point with band energies (22 atoms, 75 k-points, bands at 4 k-points): 13 s on 4 vCPUs (AMD EPYC).", "Our DFT code, r²SCAN DFPT Γ-point phonons, permittivity and Born charges with their ground state (22 atoms, 48 k-points, further k-points of its own for the field's response): 45 s on 16 vCPUs (AMD EPYC).", "pydefect, finite-size charge corrections, 14 runs: 2 to 4 s each on 4 vCPUs, summing to 35 s.", "Our DFT code, r²SCAN relaxation of a supercell's atoms, to compare its spins, 2 runs (88 atoms, 1 k-point): 2.8 min (3 steps) and 8.4 min (spin-polarised, 5 steps) on 4 vCPUs (Intel Xeon).", "Its runs, timed or not, include those on the perfect crystal, and any on an element, but not those behind its hull of competing phases."]}}